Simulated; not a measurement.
{"formula": "Co5Ni5Pt2", "space_group": "C2/m", "property": "relaxed structure and formation energy", "method": {"name": "r²SCAN", "program": "dft", "known_error": "On magnetic metals in our tests, it missed measured formation enthalpies by 0.08 eV per atom and volumes by 2% on average. Its competing phases and elements may have used any of our builds. Put on one zero, their energies agreed within 0.13 meV per atom in nine of ten, but about one magnetic run in fifty ended in another state."}, "notes": ["A learned potential took the relaxation's first steps, and DFT finished it. No distortion of lower symmetry was looked for, except any that an order of spins or orbitals brings, so the crystal may be unstable against one.", "The values with spin–orbit coupling rest on a further run, with no atom moved and the spins started along c. All the others leave it out.", "The hull is built from a list of measured and predicted phases of these elements, in the same method. Most of those were relaxed by a learned potential and then loosely by DFT, which in a few left the potential's cell as it was.", "In our tests the cohesive energies of 22 transition metals missed by 0.4 eV per atom on average, and a compound carries its elements' errors in proportion.", "The states at the Fermi level are averaged over about 0.1 eV.", "A label such as Co1 counts that element's sites, in the structure's order.", "The formation energy is relative to ferromagnetic fcc Co (lower in r²SCAN than its usual form), ferromagnetic fcc Ni and fcc Pt.", "Our list of phases has no other structure of this formula, so none was compared.", "r²SCAN puts the magnetic metals Cr, Fe and Co too low in energy beside many of their compounds, so one that has been made can seem unstable, most of all where that element is among its competing phases. In our tests, the formation energies of CoSb, Co₂P, Zr₂Co, HfCo₂, FeGe, FeSi and Cr₃Si lay about 0.1 to 0.2 eV per atom above measured ones, but those of Pt's alloys with Cr or Fe (CrPt₃, FePt, FePt₃ and Fe₃Pt) lay about as far below.", "r²SCAN can give a metal moments that are too large, or that the real one lacks, and can choose the wrong order."], "values": {"formation_energy_eV_per_atom": -0.042, "energy_above_hull_meV_per_atom": 40, "cohesive_energy_eV_per_atom": 4.9, "band_gap_eV": 0.0, "states_at_fermi_level_per_eV_per_atom": 0.64, "unenhanced_sommerfeld_coefficient_mJ_per_K2_per_mol_of_atoms": 1.51, "density_g_per_cm3": 11.72, "volume_Å3_per_atom": 11.55, "magnetic_order": "ferromagnetic", "kind_of_order_is_decided_in_this_method": true, "net_moment_μB_per_formula_unit": 13.98, "formation_energy_with_spin_orbit_eV_per_atom": -0.04, "band_gap_with_spin_orbit_eV": 0.0, "states_at_fermi_level_with_spin_orbit_per_eV_per_atom": 0.67, "dimensions_of_bonding": 3, "is_polar": false, "nearest_neighbours_Å": {"Co–Ni": 2.42, "Ni–Ni": 2.44, "Co–Co": 2.46, "Ni–Pt": 2.5}, "neighbours": {"Co1": "4 Co (2 at 2.46 and 2 at 2.49 Å) and 8 Ni (4 at 2.48 and 4 at 2.55 Å) [cuboctahedron]", "Co2": "7 Ni at 2.42 to 2.62 Å, 3 Co (1 at 2.46 and 2 at 2.49 Å) and 2 Pt at 2.53 and 2.55 Å [cuboctahedron]", "Co3": "6 Ni at 2.43 to 2.60 Å, 3 Co at 2.49 Å and 3 Pt (2 at 2.61 and 1 at 2.68 Å) [cuboctahedron]", "Ni1": "4 Pt at 2.50 Å, 6 Co (2 at 2.53 and 4 at 2.62 Å) and 2 Ni at 2.58 Å [cuboctahedron]", "Ni2": "8 Co at 2.42 to 2.55 Å and 4 Ni (1 at 2.44, 1 at 2.46 and 2 at 2.55 Å) [cuboctahedron]", "Ni3": "3 Ni (1 at 2.44, 1 at 2.46 and 1 at 2.58 Å), 6 Co (2 at 2.48, 2 at 2.55 and 2 at 2.60 Å) and 3 Pt (2 at 2.62 and 1 at 2.63 Å) [cuboctahedron]", "Pt": "5 Ni (2 at 2.50, 2 at 2.62 and 1 at 2.63 Å), 5 Co at 2.53 to 2.68 Å and 2 Pt at 2.65 Å [cuboctahedron]"}, "lowest_mixture_of_other_formulas": [{"formula": "Co2NiPt", "space_group": "Cmcm", "share_of_atoms": 0.667, "formation_energy_eV_per_atom": -0.117, "structure_is_from": "our own calculations"}, {"formula": "CoNi8", "space_group": "I4/mmm", "share_of_atoms": 0.214, "formation_energy_eV_per_atom": -0.007, "structure_is_from": "Alexandria"}, {"formula": "CoNi", "space_group": "Pmma", "share_of_atoms": 0.119, "formation_energy_eV_per_atom": -0.024, "structure_is_from": "our own calculations"}], "energy_above_that_mixture_meV_per_atom": 40}, "structure": {"cell": {"a": 10.664, "b": 3.651, "c": 7.974, "beta": 116.76}, "sites": [["Co", "2a", 0, 0, 0], ["Co", "4i", 0.0897, 0, 0.7642], ["Co", "4i", 0.2517, 0, 0.238], ["Ni", "2d", 0, 0.5, 0.5], ["Ni", "4i", 0.3329, 0, -0.0014], ["Ni", "4i", 0.4224, 0, 0.7633], ["Pt", "4i", 0.1601, 0, 0.5007]], "relaxed_in": "r²SCAN", "before_relaxation": {"source": "a calculated one from the Alexandria database", "space_group": "C2/m", "cell": {"a": 10.853, "b": 3.649, "c": 8.037, "beta": 116.88}, "sites": [["Co", "2a", 0, 0, 0], ["Co", "4i", 0.089, 0, 0.7639], ["Co", "4i", 0.2512, 0, 0.2386], ["Ni", "2d", 0, 0.5, 0.5], ["Ni", "4i", 0.3344, 0, 0.0001], ["Ni", "4i", 0.4224, 0, 0.763], ["Pt", "4i", 0.1606, 0, 0.5007]]}}, "run_times": {"relaxation_and_ground_state": ["The learned potential PET-OMat, first guess at the structure, which DFT may not use (12 atoms): 11 s on 4 vCPUs (AMD EPYC).", "r²SCAN single point (12 atoms, 81 k-points, spin-polarised): 31 s on 4 vCPUs (Intel Xeon).", "r²SCAN single point, 54 runs: from 9 s (12 atoms, 375 k-points, light settings) to 2.4 min (24 atoms, 405 k-points, spin-polarised) on 16 vCPUs, summing to 32 min.", "r²SCAN relaxation, 3 runs (spin-polarised): from 33 s (12 atoms, 288 k-points, 5 steps) to 85 s (24 atoms, 140 k-points, 7 steps) on 16 vCPUs (AMD EPYC), summing to 3.1 min.", "r²SCAN single point with band energies, 2 runs (12 atoms, 735 k-points, bands at 212 k-points, spin-polarised): 40 to 49 s each on 16 vCPUs (AMD EPYC).", "r²SCAN single point with density of states (12 atoms, 144 k-points, 1,152-point k-mesh for the density of states, spin-polarised): 73 s on 16 vCPUs (Intel Xeon).", "r²SCAN+SOC single point with density of states (12 atoms, 144 k-points, 1,152-point k-mesh for the density of states): 97 s on 16 vCPUs (AMD EPYC).", "Together these used 11 vCPU-hours."]}}